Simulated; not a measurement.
{"series": "Guests put into the same voids of amorphous Ta₄₀W₃₅Si₂₅, in which only the guest changes", "guest": "B", "host": "amorphous Ta₄₀W₃₅Si₂₅", "what": "One extra B atom, put in turn into each cell's roomiest void and the roomiest that lies 4.5 Å or more from that, and the lowest way that was found out of the place in which it comes to rest. That can be the site of a host atom, which it has pushed away. These are single hops, often uphill or with neighbours moving too, and not a path across the film.", "method": "Plane-wave PAW DFT in our DFT code, in neutral cells at the host's own lattice, with a Gaussian smearing of 0.1 eV and no vibrational terms. r²SCAN relaxed the atoms to about 0.025 eV/Å, and ran climbing-image elastic bands to 0.06, at the one k-point (¼, ¼, ¼) and without the program's default test that a top has only one unstable direction. Its energies are single points with a search for lower electronic states, on a shifted 2×2×2 mesh, with a smooth cutoff centred on 510 eV, and are extrapolated to no smearing. PBEsol and RPBE have the same structures, scaled to the host's volume in that functional, with no relaxation or search of their own, so a very low barrier can come out negative. They start from r²SCAN's state, or for a foreign guest from V to Ni afresh, with a moment on it.", "search": "The learned potential PET-MAD-S 1.6 let the guest fall, up to six times, to any lower state that it found within 2 Å or behind a barrier under 0.3 eV. It then pulled it in up to 16 directions until it rested in a well 2 Å or more away, and relaxed up to six of those paths. r²SCAN ran up to four of the lowest. From r²SCAN's start, another learned potential then made bands to up to 32 points around the guest, and r²SCAN ran up to three of the lowest. Where r²SCAN met a lower start, both searches proposed again from there, for up to six rounds in all. r²SCAN's lowest band from the last start that moves the guest 1.8 Å or more is given, with any that ends in a well preferred.", "definitions": "The solution energy is the cell's with the guest, less the host's and that of an atom of the guest's element. Where the host relaxed to a lower state once the guest was taken out, that state is the reference (host_settled_by_eV). The barrier is the path's top over its start, and the top over the element is the sum of those two. Any settling of the glass along the path counts in its top and end. An element's reference is its crystal, relaxed in each functional: α-rhombohedral B. A rate is (kT/h) exp(−barrier/kT), with that prefactor assumed, for a guest that is already at the start. It ignores the hop back, and so is no rate of diffusion. Neighbours lie within 0.45 Å of the sum of the two covalent radii. Charges and volumes are Bader's, and are null where the program warned of unstable basins at or beside the guest, and for Be, whose charges proved erratic. Moments are Hirshfeld's, and in a host that is otherwise no magnet a small one on the cell alone may be an artefact. atoms_near lists those within 3.6 Å of the guest, by their x, y and z from it in Å. band is at the one k-point, and gives each image's distance of the guest from its start in Å, and its energy in eV. Of the other bands, an unfinished one was usually stopped as too high, so its top is no saddle, and one to no well ends under 0.05 eV below its top. band's_warnings are the program's own codes. estimated_change_at_a_relaxed_volume_eV comes from the pressures and the bulk modulus, and isn't included in any value.", "lab_check": "This missed its check. It rests on three loose measurements of Cu's activation energy, with a mark of 25% on average. The last probably includes the energy of solution, and our mean top over the element is 58% under it. We found no value that we could use for amorphous Ta–N, Ta–Si–N, Ti–Si–N, W–N or a carbide. In 32 scored cases in metallic glasses the same barrier was on average 53% off, and too low in all. So these single hops' barriers and rates shouldn't be taken for those of long-range diffusion. No solution energy was checked.", "known_errors": "Sites differ, so in nitrides and carbides a case's mean solution energy has a standard error of about 0.24 eV (34% of its typical size), and its mean barrier one of 0.23 eV (18%). In other hosts those are 0.16 eV (26%) and 0.18 eV (16%). A missed path leaves a barrier too high, and a missed site leaves a solution energy too high and usually its barrier too low. A settling of the glass that no run exposed counts as binding, and leaves a solution energy too low. The later rounds of the search lowered the first round's top by over 0.1 eV in 161 of 791 voids. In 5% of hops the motion across the top is chiefly the host's, so the barrier of the guest's own step may differ. In 15 cases, a search twice as hard from another seed moved 90 solution energies by a mean of 0.24 eV (31% of their mean size): 22 down and 14 up by over 0.1 eV, and at worst by 2.0. It moved 88 barriers by a mean of 0.29 eV (22% of their mean size): 22 down and 24 up by over 0.1 eV, and at worst by 2.5. It moved those 15 cases' mean barriers by a mean of 0.16 eV (12% of their mean size). Going from the one k-point to the mesh moved 1309 barriers of voids and vacancies by a mean of 0.05 eV (5% of their mean size), and a 3×3×3 mesh then moved 16 voids' barriers by a mean of 0.02 eV (1% of their mean size). VASP's r²SCAN, on the same structures, differed from 23 barriers by a mean of 0.005 eV (0.5% of their mean size). The test of a top's order left 13 voids' barriers unchanged, 12 of them in metallic glasses. Three more, in trial cells of nitrides, gave no comparison, as the repeat found a lower start. No larger cell was tried.", "the_host": {"cells": "3 periodic cells with no surface, chosen from four or five for a low energy and no strong Bragg peak, though so small a cell can be partly ordered or demixed. Learned potentials quenched them from the melt (NEP89, under 1 GPa, at about 4 and 60 K/ps). The learned PET-MAD-S 1.6 annealed each briefly and kept whichever of 570 or more local disturbances, swaps of unlike atoms among them, lowered it, and r²SCAN relaxed it to about zero stress. Such a glass can still settle further, and a deposited film can be more porous, less pure or crystalline.", "atoms_in_a_cell": {"Si": 25, "Ta": 40, "W": 35}, "in_r²SCAN_without_spin": {"density_g_cm3": 14.7, "one_cell's_rough_bulk_modulus_GPa": 240, "states_at_the_Fermi_level_per_eV_and_atom": 0.52, "mean_Bader_charges_e": {"Si": -0.92, "Ta": 0.78, "W": -0.23}}}, "over_the_voids": {"solution_energy_eV": {"count": 6, "mean": {"r²SCAN": -0.53, "PBEsol": -0.62, "RPBE": -0.49}, "r²SCAN's_range": [-1.05, 0.18], "r²SCAN's_standard_error": 0.18, "methods'_agreement_beyond_0.05_eV": {"on_each_member's_sign": {"agree": 6, "disagree": 0}, "on_each_pair's_order": {"agree": 14, "disagree": 0, "too_close_to_tell": 1}}}, "barrier_eV": {"count": 6, "mean": {"r²SCAN": 0.93, "PBEsol": 0.94, "RPBE": 0.86}, "r²SCAN's_range": [0.74, 1.12], "r²SCAN's_standard_error": 0.07, "methods'_agreement_beyond_0.05_eV": {"on_each_member's_sign": {"agree": 6, "disagree": 0}, "on_each_pair's_order": {"agree": 10, "disagree": 0, "too_close_to_tell": 5}}}, "top_over_the_element_eV": {"count": 6, "mean": {"r²SCAN": 0.4, "PBEsol": 0.32, "RPBE": 0.38}, "r²SCAN's_range": [0.07, 1.02], "r²SCAN's_standard_error": 0.14, "methods'_agreement_beyond_0.05_eV": {"on_each_member's_sign": {"agree": 5, "disagree": 0, "too_close_to_tell": 1}, "on_each_pair's_order": {"agree": 13, "disagree": 0, "too_close_to_tell": 2}}}}, "voids": [{"cell": 1, "solution_energy_eV": {"r²SCAN": -0.87, "PBEsol": -0.93, "RPBE": -0.76}, "barrier_eV": {"r²SCAN": 1.05, "PBEsol": 1.06, "RPBE": 0.91}, "top_over_the_element_eV": {"r²SCAN": 0.18, "PBEsol": 0.13, "RPBE": 0.15}, "end_over_start_eV": {"r²SCAN": 0.38, "PBEsol": 0.47, "RPBE": 0.25}, "log10_of_the_hop's_rate_per_s": {"100 °C": {"r²SCAN": -1.3, "PBEsol": -1.4, "RPBE": 0.6, "spread": 2.0}, "400 °C": {"r²SCAN": 5.3, "PBEsol": 5.2, "RPBE": 6.3, "spread": 1.1}}, "in_r²SCAN": {"start's_distance_from_the_void_Å": 0.4, "at_the_start": {"neighbours": {"Si": {"count": 3, "shortest_Å": 2.15, "mean_Å": 2.27}, "Ta": {"count": 3, "shortest_Å": 2.44, "mean_Å": 2.51}, "W": {"count": 3, "shortest_Å": 2.22, "mean_Å": 2.42}}, "charge_e": -1.32, "volume_Å³": 10.6, "moment_μB": 0.0, "atoms_near": "Si 1.48 1.35 -0.77; W -1.98 -0.62 -0.77; Si 0.05 -2.10 -0.91; W 1.16 0.93 1.75; Si -1.69 0.54 1.58; Ta -0.30 -1.70 1.72; Ta -0.98 2.26 -0.38; Ta 2.39 -1.03 0.05; W -0.20 0.13 -2.75"}, "host_atoms_displaced_over_1_Å_at_the_start": {}, "rise_in_the_cell's_pressure_on_insertion_GPa": 0.34, "estimated_change_at_a_relaxed_volume_eV": {"solution_energy": 0.0, "barrier": -0.02}, "at_the_top": {"neighbours": {"Si": {"count": 1, "shortest_Å": 2.0, "mean_Å": 2.0}, "Ta": {"count": 3, "shortest_Å": 2.23, "mean_Å": 2.53}, "W": {"count": 3, "shortest_Å": 2.25, "mean_Å": 2.45}}, "charge_e": -1.38, "volume_Å³": 11.6, "moment_μB": 0.0, "atoms_near": "Si -1.83 0.64 -0.48; Ta 0.69 -2.12 -0.03; W -0.06 2.21 0.45; W 2.23 0.50 0.06; Ta 0.74 0.02 2.34; W -0.96 -0.87 -2.49; Ta -0.19 1.87 -2.22; W -1.41 -1.86 1.98; Ta -2.15 0.68 2.10; W -2.40 -1.92 -0.51; Si 2.28 0.84 -2.54"}, "moving_most_across_the_top": "the guest", "at_the_end": {"neighbours": {"Si": {"count": 1, "shortest_Å": 2.03, "mean_Å": 2.03}, "Ta": {"count": 3, "shortest_Å": 2.16, "mean_Å": 2.31}, "W": {"count": 3, "shortest_Å": 2.24, "mean_Å": 2.35}}, "charge_e": -1.58, "volume_Å³": 11.0, "moment_μB": 0.0}, "jump_Å": 2.92, "neighbours_left_behind": 6, "other_atoms_that_moved_over_1_Å": [], "band": [[0.0, 0.0], [0.4, 0.37], [1.0, 0.78], [1.5, 0.91], [2.1, 1.12], [2.6, 0.87], [2.9, 0.57], [2.9, 0.33]], "other_bands'_tops_eV": ["1.19", "2.31 (unfinished)", "2.72 (unfinished)", "1.63 (unfinished)"], "moved_with_spin": false, "rise_in_the_cell's_pressure_from_start_to_top_GPa": 0.64}}, {"cell": 1, "solution_energy_eV": {"r²SCAN": 0.18, "PBEsol": 0.05, "RPBE": 0.17}, "barrier_eV": {"r²SCAN": 0.83, "PBEsol": 0.83, "RPBE": 0.77}, "top_over_the_element_eV": {"r²SCAN": 1.02, "PBEsol": 0.88, "RPBE": 0.94}, "end_over_start_eV": {"r²SCAN": 0.44, "PBEsol": 0.38, "RPBE": 0.43}, "log10_of_the_hop's_rate_per_s": {"100 °C": {"r²SCAN": 1.6, "PBEsol": 1.7, "RPBE": 2.5, "spread": 0.9}, "400 °C": {"r²SCAN": 6.9, "PBEsol": 7.0, "RPBE": 7.4, "spread": 0.5}}, "in_r²SCAN": {"start's_distance_from_the_void_Å": 0.5, "at_the_start": {"neighbours": {"Si": {"count": 3, "shortest_Å": 2.15, "mean_Å": 2.2}, "Ta": {"count": 2, "shortest_Å": 2.32, "mean_Å": 2.38}, "W": {"count": 3, "shortest_Å": 2.2, "mean_Å": 2.36}}, "charge_e": -1.36, "volume_Å³": 10.4, "moment_μB": 0.0, "atoms_near": "Si 0.12 2.14 0.16; Si 0.82 -1.64 1.15; W -1.62 0.68 1.32; Si 0.06 -1.53 -1.70; Ta -1.17 0.81 -1.83; W -1.66 -1.76 0.24; W 1.07 0.73 2.07; Ta 1.82 0.85 -1.39; Si 3.11 1.58 0.81"}, "host_atoms_displaced_over_1_Å_at_the_start": {}, "rise_in_the_cell's_pressure_on_insertion_GPa": 0.57, "estimated_change_at_a_relaxed_volume_eV": {"solution_energy": -0.01, "barrier": -0.01}, "at_the_top": {"neighbours": {"Si": {"count": 2, "shortest_Å": 2.11, "mean_Å": 2.18}, "Ta": {"count": 2, "shortest_Å": 2.21, "mean_Å": 2.52}, "W": {"count": 2, "shortest_Å": 2.11, "mean_Å": 2.2}}, "charge_e": -1.28, "volume_Å³": 11.3, "moment_μB": 0.0, "atoms_near": "Si 0.58 -1.49 -1.37; W -0.84 0.57 1.85; Ta -0.44 1.03 -1.90; Si 0.73 2.06 0.50; W -1.13 -1.86 0.68; Si 1.38 -1.43 1.55; Ta 2.47 0.92 -1.07; Ta -3.14 0.35 0.02; W 1.72 0.86 2.69; W -1.69 2.94 0.03"}, "moving_most_across_the_top": "the guest", "at_the_end": {"neighbours": {"Si": {"count": 4, "shortest_Å": 2.04, "mean_Å": 2.19}, "Ta": {"count": 4, "shortest_Å": 2.47, "mean_Å": 2.55}, "W": {"count": 1, "shortest_Å": 2.37, "mean_Å": 2.37}}, "charge_e": -1.51, "volume_Å³": 11.0, "moment_μB": 0.0}, "jump_Å": 3.28, "neighbours_left_behind": 5, "other_atoms_that_moved_over_1_Å": [], "band": [[0.0, 0.0], [0.3, 0.33], [0.7, 0.84], [1.2, 0.42], [1.5, 0.23], [1.6, 0.31], [1.8, 0.17], [2.2, 0.08], [2.6, 0.37], [3.0, 0.54], [3.3, 0.46]], "band's_warnings": ["neb_end_point"], "other_bands'_tops_eV": ["0.84", "0.85", "1.01", "1.03", "1.53 (unfinished)"], "moved_with_spin": false, "rise_in_the_cell's_pressure_from_start_to_top_GPa": 0.26}}, {"cell": 2, "solution_energy_eV": {"r²SCAN": -1.05, "PBEsol": -1.1, "RPBE": -0.96}, "barrier_eV": {"r²SCAN": 1.12, "PBEsol": 1.14, "RPBE": 1.03}, "top_over_the_element_eV": {"r²SCAN": 0.07, "PBEsol": 0.04, "RPBE": 0.07}, "end_over_start_eV": {"r²SCAN": 0.97, "PBEsol": 1.04, "RPBE": 0.9}, "log10_of_the_hop's_rate_per_s": {"100 °C": {"r²SCAN": -2.2, "PBEsol": -2.5, "RPBE": -1.0, "spread": 1.5}, "400 °C": {"r²SCAN": 4.8, "PBEsol": 4.6, "RPBE": 5.4, "spread": 0.8}}, "in_r²SCAN": {"start's_distance_from_the_void_Å": 0.3, "at_the_start": {"neighbours": {"Si": {"count": 2, "shortest_Å": 2.16, "mean_Å": 2.18}, "Ta": {"count": 4, "shortest_Å": 2.33, "mean_Å": 2.43}, "W": {"count": 2, "shortest_Å": 2.31, "mean_Å": 2.43}}, "charge_e": -1.53, "volume_Å³": 11.4, "moment_μB": 0.0, "atoms_near": "Si -0.58 1.58 -1.36; Si -1.65 -1.13 0.89; W -1.17 1.37 1.45; Ta 0.89 -0.74 2.02; Ta 1.84 0.47 -1.43; Ta 0.48 -2.38 -0.51; Ta -1.47 -0.81 -1.92; W 1.38 1.95 0.90; Si 0.75 -1.41 -3.02; W 3.45 0.14 0.78; Ta -3.06 1.70 -0.60"}, "host_atoms_displaced_over_1_Å_at_the_start": {}, "rise_in_the_cell's_pressure_on_insertion_GPa": 0.44, "estimated_change_at_a_relaxed_volume_eV": {"solution_energy": 0.0, "barrier": -0.02}, "at_the_top": {"neighbours": {"Ta": {"count": 3, "shortest_Å": 2.16, "mean_Å": 2.22}, "W": {"count": 3, "shortest_Å": 2.25, "mean_Å": 2.47}}, "charge_e": -1.13, "volume_Å³": 10.5, "moment_μB": 0.0, "atoms_near": "Ta -0.50 -0.41 2.07; Ta 0.63 0.98 -1.83; W 2.08 0.51 0.67; Ta -0.89 -2.04 -0.64; W 0.08 2.28 0.69; Si 1.25 -1.97 0.88; W 1.76 -1.53 -1.53; Si -1.85 1.91 -1.50; Si -3.02 -0.76 0.78; W -2.45 1.72 1.35; Si -0.64 -1.01 -3.18; Ta -2.88 -0.47 -2.06"}, "moving_most_across_the_top": "the guest", "at_the_end": {"neighbours": {"Si": {"count": 1, "shortest_Å": 1.96, "mean_Å": 1.96}, "Ta": {"count": 3, "shortest_Å": 2.16, "mean_Å": 2.2}, "W": {"count": 2, "shortest_Å": 2.14, "mean_Å": 2.17}}, "charge_e": -1.79, "volume_Å³": 11.2, "moment_μB": 0.0}, "jump_Å": 2.07, "neighbours_left_behind": 5, "other_atoms_that_moved_over_1_Å": [], "band": [[0.0, 0.0], [0.4, 0.27], [0.9, 0.76], [1.4, 1.14], [1.7, 1.07], [2.0, 0.98], [2.1, 0.92]], "other_bands'_tops_eV": ["1.14", "2.18", "2.18 (unfinished)", "2.40 (unfinished)"], "moved_with_spin": false, "rise_in_the_cell's_pressure_from_start_to_top_GPa": 0.53}}, {"cell": 2, "solution_energy_eV": {"r²SCAN": -0.57, "PBEsol": -0.68, "RPBE": -0.55}, "barrier_eV": {"r²SCAN": 1.1, "PBEsol": 1.12, "RPBE": 1.0}, "top_over_the_element_eV": {"r²SCAN": 0.53, "PBEsol": 0.43, "RPBE": 0.46}, "end_over_start_eV": {"r²SCAN": 0.75, "PBEsol": 0.73, "RPBE": 0.65}, "log10_of_the_hop's_rate_per_s": {"100 °C": {"r²SCAN": -1.9, "PBEsol": -2.2, "RPBE": -0.7, "spread": 1.5}, "400 °C": {"r²SCAN": 4.9, "PBEsol": 4.8, "RPBE": 5.6, "spread": 0.8}}, "in_r²SCAN": {"start's_distance_from_the_void_Å": 0.4, "at_the_start": {"neighbours": {"Si": {"count": 2, "shortest_Å": 2.13, "mean_Å": 2.21}, "Ta": {"count": 5, "shortest_Å": 2.28, "mean_Å": 2.43}, "W": {"count": 1, "shortest_Å": 2.33, "mean_Å": 2.33}}, "charge_e": -1.58, "volume_Å³": 11.3, "moment_μB": 0.0, "atoms_near": "Si 1.65 -0.60 -1.21; Ta -0.11 -2.24 0.37; Si -2.25 -0.41 -0.21; Ta -1.06 1.56 -1.37; W 1.44 1.82 0.23; Ta -1.09 0.59 2.02; Ta 1.83 -0.45 1.53; Ta -0.59 -1.14 -2.44; Si -0.66 2.98 1.00"}, "host_atoms_displaced_over_1_Å_at_the_start": {}, "rise_in_the_cell's_pressure_on_insertion_GPa": 0.55, "estimated_change_at_a_relaxed_volume_eV": {"solution_energy": -0.01, "barrier": -0.01}, "at_the_top": {"neighbours": {"Si": {"count": 1, "shortest_Å": 2.06, "mean_Å": 2.06}, "Ta": {"count": 3, "shortest_Å": 2.19, "mean_Å": 2.27}, "W": {"count": 1, "shortest_Å": 2.16, "mean_Å": 2.16}}, "charge_e": -1.47, "volume_Å³": 12.0, "moment_μB": 0.0, "atoms_near": "Si -1.03 1.77 0.21; W 1.88 0.75 -0.77; Ta -1.72 -0.55 1.24; Ta 1.41 -1.48 0.90; Ta -1.21 0.26 -2.02; Si 1.21 -1.55 -2.00; Ta -0.59 -3.10 -0.51; Ta 0.75 2.38 2.05; Si 1.01 -0.31 3.11; Si 0.42 2.45 -2.18; Si -2.84 -1.45 -1.08"}, "moving_most_across_the_top": "the guest", "at_the_end": {"neighbours": {"Si": {"count": 1, "shortest_Å": 2.03, "mean_Å": 2.03}, "Ta": {"count": 5, "shortest_Å": 2.26, "mean_Å": 2.51}, "W": {"count": 1, "shortest_Å": 2.23, "mean_Å": 2.23}}, "charge_e": -1.41, "volume_Å³": 11.6, "moment_μB": 0.0}, "jump_Å": 2.96, "neighbours_left_behind": 5, "other_atoms_that_moved_over_1_Å": [], "band": [[0.0, 0.0], [0.4, 0.31], [0.8, 0.55], [1.4, 1.03], [2.0, 0.85], [2.2, 0.85], [2.5, 0.89], [2.7, 0.76], [2.7, 0.77], [2.8, 0.74], [3.0, 0.69]], "other_bands'_tops_eV": ["1.04", "1.53", "1.53 (unfinished)"], "moved_with_spin": false, "rise_in_the_cell's_pressure_from_start_to_top_GPa": 0.39}}, {"cell": 3, "doubts": ["Some of these results are doubtful; see the notes after them."], "solution_energy_eV": {"r²SCAN": -0.55, "PBEsol": -0.66, "RPBE": -0.51}, "barrier_eV": {"r²SCAN": 0.74, "PBEsol": 0.8, "RPBE": 0.73}, "top_over_the_element_eV": {"r²SCAN": 0.19, "PBEsol": 0.14, "RPBE": 0.22}, "end_over_start_eV": {"r²SCAN": 0.56, "PBEsol": 0.59, "RPBE": 0.58}, "log10_of_the_hop's_rate_per_s": {"100 °C": {"r²SCAN": 2.9, "PBEsol": 2.1, "RPBE": 3.0, "spread": 0.9}, "400 °C": {"r²SCAN": 7.6, "PBEsol": 7.2, "RPBE": 7.7, "spread": 0.5}}, "host_settled_by_eV": {"r²SCAN": 0.33}, "in_r²SCAN": {"start's_distance_from_the_void_Å": 0.8, "at_the_start": {"neighbours": {"Si": {"count": 1, "shortest_Å": 2.22, "mean_Å": 2.22}, "Ta": {"count": 5, "shortest_Å": 2.24, "mean_Å": 2.44}, "W": {"count": 1, "shortest_Å": 2.38, "mean_Å": 2.38}}, "charge_e": -1.42, "volume_Å³": 11.7, "moment_μB": 0.0, "atoms_near": "Si 0.70 2.11 0.01; Ta -0.10 -1.67 1.49; Ta 0.34 0.66 -2.13; W 2.17 -0.93 -0.24; Ta -2.37 0.26 -0.19; Ta -0.13 -2.19 -1.29; Si 1.50 0.37 2.20; Ta -0.80 1.53 2.16; Si -1.54 2.52 -1.43; Si -2.14 -0.61 2.61; Ta 3.04 1.57 -0.98"}, "host_atoms_displaced_over_1_Å_at_the_start": {}, "rise_in_the_cell's_pressure_on_insertion_GPa": 0.28, "estimated_change_at_a_relaxed_volume_eV": {"solution_energy": -0.01, "barrier": -0.01}, "at_the_top": {"neighbours": {"Si": {"count": 2, "shortest_Å": 1.94, "mean_Å": 2.05}, "Ta": {"count": 4, "shortest_Å": 2.15, "mean_Å": 2.41}, "W": {"count": 1, "shortest_Å": 2.71, "mean_Å": 2.71}}, "charge_e": -1.76, "volume_Å³": 12.2, "moment_μB": 0.0, "atoms_near": "Si 1.71 0.93 -0.04; Ta -1.89 -0.95 -0.41; Si -0.68 1.21 -1.65; Ta 0.08 0.43 2.16; Ta 1.04 -0.83 -1.89; W -1.98 1.82 0.36; Ta 0.73 -2.69 1.04; Si 2.35 -0.80 1.99; Ta 0.46 3.09 0.80; Si -1.28 -1.81 2.41"}, "moving_most_across_the_top": "the guest", "at_the_end": {"neighbours": {"Si": {"count": 2, "shortest_Å": 1.94, "mean_Å": 1.98}, "Ta": {"count": 4, "shortest_Å": 2.3, "mean_Å": 2.41}, "W": {"count": 1, "shortest_Å": 2.28, "mean_Å": 2.28}}, "charge_e": -1.98, "volume_Å³": 12.1, "moment_μB": 0.0}, "jump_Å": 2.21, "neighbours_left_behind": 3, "other_atoms_that_moved_over_1_Å": [], "band": [[0.0, 0.0], [0.3, 0.23], [0.6, 0.28], [0.7, 0.35], [1.1, 0.56], [1.5, 0.72], [1.9, 0.65], [2.1, 0.61], [2.2, 0.56]], "other_bands'_tops_eV": ["0.72", "0.72", "1.22", "1.22 (unfinished)", "1.22 (unfinished)"], "moved_with_spin": false, "rise_in_the_cell's_pressure_from_start_to_top_GPa": 0.3}, "notes_on_the_results": {"doubts": ["The host settled by 0.3 eV around this guest, so its cell is no longer quite the one that other guests met."]}}, {"cell": 3, "doubts": ["Some of these results are doubtful; see the notes after them."], "solution_energy_eV": {"r²SCAN": -0.35, "PBEsol": -0.4, "RPBE": -0.31}, "barrier_eV": {"r²SCAN": 0.74, "PBEsol": 0.73, "RPBE": 0.73}, "top_over_the_element_eV": {"r²SCAN": 0.4, "PBEsol": 0.33, "RPBE": 0.42}, "end_over_start_eV": {"r²SCAN": -0.24, "PBEsol": -0.21, "RPBE": -0.21}, "log10_of_the_hop's_rate_per_s": {"100 °C": {"r²SCAN": 2.9, "PBEsol": 3.0, "RPBE": 3.0, "spread": 0.1}, "400 °C": {"r²SCAN": 7.6, "PBEsol": 7.7, "RPBE": 7.7, "spread": 0.1}}, "host_settled_by_eV": {"r²SCAN": 0.33}, "in_r²SCAN": {"start's_distance_from_the_void_Å": 1.4, "at_the_start": {"neighbours": {"Si": {"count": 1, "shortest_Å": 1.99, "mean_Å": 1.99}, "Ta": {"count": 3, "shortest_Å": 2.19, "mean_Å": 2.32}, "W": {"count": 3, "shortest_Å": 2.22, "mean_Å": 2.43}}, "charge_e": -1.67, "volume_Å³": 11.7, "moment_μB": 0.0, "atoms_near": "Si 1.31 0.95 -1.16; Ta -1.18 -1.70 0.70; W -1.80 0.86 -0.97; Ta 1.83 -0.33 1.33; W 1.45 -1.76 -0.95; Ta -1.07 1.12 1.96; W -0.80 -1.20 -2.16; Ta -0.17 3.12 -1.00; Si -3.28 0.13 0.80; Si 0.93 3.03 1.44"}, "host_atoms_displaced_over_1_Å_at_the_start": {}, "rise_in_the_cell's_pressure_on_insertion_GPa": 0.63, "estimated_change_at_a_relaxed_volume_eV": {"solution_energy": -0.02, "barrier": 0.0}, "at_the_top": {"neighbours": {"Si": {"count": 2, "shortest_Å": 2.03, "mean_Å": 2.12}, "Ta": {"count": 2, "shortest_Å": 2.22, "mean_Å": 2.22}, "W": {"count": 1, "shortest_Å": 2.19, "mean_Å": 2.19}}, "charge_e": -1.43, "volume_Å³": 11.8, "moment_μB": 0.0, "atoms_near": "Si 1.07 1.40 1.02; W -1.51 -0.87 -1.33; Si 1.27 -1.00 -1.51; Ta 0.13 1.47 -1.66; Ta -0.90 -0.57 1.95; W -1.05 2.48 1.13; Si 1.58 -0.28 2.71; Ta 2.11 -2.16 0.94; Ta -3.06 0.95 0.14; W 2.89 1.20 -0.76; Ta -0.79 -3.18 0.23; Si -3.01 -1.59 0.43"}, "moving_most_across_the_top": "the guest", "at_the_end": {"neighbours": {"Si": {"count": 1, "shortest_Å": 2.1, "mean_Å": 2.1}, "Ta": {"count": 3, "shortest_Å": 2.21, "mean_Å": 2.26}, "W": {"count": 2, "shortest_Å": 2.14, "mean_Å": 2.14}}, "charge_e": -1.46, "volume_Å³": 10.6, "moment_μB": 0.0}, "jump_Å": 2.74, "neighbours_left_behind": 5, "other_atoms_that_moved_over_1_Å": [], "band": [[0.0, 0.0], [0.5, 0.13], [1.0, 0.42], [1.4, 0.55], [1.8, 0.84], [2.4, 0.3], [2.7, -0.13]], "other_bands'_tops_eV": ["0.84", "1.06 (unfinished)", "1.06 (unfinished)", "1.30 (unfinished)", "1.37 (unfinished)"], "moved_with_spin": false, "rise_in_the_cell's_pressure_from_start_to_top_GPa": -0.08}, "notes_on_the_results": {"doubts": ["The host settled by 0.3 eV around this guest, so its cell is no longer quite the one that other guests met."]}}], "run_times": ["a search for paths on the learned potential PET-MAD-S 1.6 (101 atoms): 3,040 s on 16 vCPUs (AMD EPYC).", "r²SCAN relaxations and elastic bands in our DFT code, for a guest in a void, 14 runs (101 atoms): 35 to 77 s each on one H100.", "searches for saddles and their ends with a learned potential, and not DFT, 7 runs (101 atoms): 75 to 112 s each on one shared H100.", "searches for lower electronic states, and single points in r²SCAN, PBEsol and RPBE, in our DFT code, 9 runs (100 to 101 atoms): 41 to 128 s each on one H100.", "a search for paths on the learned potential PET-MAD-S 1.6 (101 atoms): 1,035 s on 4 vCPUs (AMD EPYC).", "r²SCAN relaxation of an element's crystal in our DFT code (12 atoms): 8 s on 8 vCPUs (AMD EPYC).", "PBEsol relaxation of an element's crystal in our DFT code (12 atoms): 7 s on 8 vCPUs (AMD EPYC).", "RPBE relaxation of an element's crystal in our DFT code (12 atoms): 7 s on 8 vCPUs (AMD EPYC).", "searches for lower electronic states, and single points in r²SCAN, PBEsol and RPBE, in our DFT code, 2 runs (100 atoms): 38 to 43 s each on one H200."]}